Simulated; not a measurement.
{"formula": "RhO2", "space_group": "P4_2/mnm", "property": "plasma frequency and Fermi velocity", "method": {"name": "r²SCAN", "program": "The DFT code and BoltzTraP2 26.3.1", "known_error": "In our tests on 28 metals, its plasma frequencies missed the measured ones by 13% in the median and were mostly too high, most of all in the magnets Fe and FeSn, at 1.7 and 2.6 times the measured."}, "notes": ["BoltzTraP2 interpolated the bands from 315 irreducible k-points. The sums over the Fermi surface are at 300 K, without spin–orbit coupling. The plasma frequency is Drude's, unscreened. All electrons are taken to have one mean free path λ, which isn't calculated. Correlations that make electrons heavier are left out.", "These are the figures of the magnetic order that is given, and can change much with that order.", "The remaining notes are on the crystal's structure and ground state.", "Without a U, r²SCAN can turn an insulating oxide or halide with moments into a metal.", "r²SCAN can give a metal moments that are too large, or that the real one lacks, and can choose the wrong order."], "caution": "The crystal's structure or ground state is in some doubt; see the notes after the results.", "structure": {"cell": {"a": 4.495, "c": 3.089}, "sites": [["Rh", "2a", 0, 0, 0], ["O", "4f", 0.3063, 0.3063, 0]], "relaxed_in": "r²SCAN", "starting_structure": "a measured one from the Crystallography Open Database"}, "values": {"plasma_frequency_eV": 3.16, "rms_fermi_velocity_1e5_m_per_s": 3.06, "resistivity_times_mean_free_path_1e-16_ohm_m2": 16.1, "lowest_plasma_frequency_eV": 2.94, "highest_plasma_frequency_eV": 3.27, "resistivity_times_mean_free_path_along_best_axis_1e-16_ohm_m2": 15.8, "resistivity_times_mean_free_path_along_worst_axis_1e-16_ohm_m2": 16.2, "spin_polarisation_of_current_percent": -33}, "ground_state": {"method": "r²SCAN", "program": "dft", "energy_above_hull_meV_per_atom": 0, "magnetic_order": "ferromagnetic", "kind_of_order_is_decided_in_this_method": false}, "notes_on_the_results": {"notes": ["The plasma frequency is 3.27 eV in the ab plane and 2.94 along c, with a root mean square of 3.16.", "The resistivity times λ is 16.2 × 10⁻¹⁶ Ω m² in the ab plane and 15.8 along c, with a harmonic mean of 16.1.", "The mean plasma frequency is 1.83 eV for the majority spin and 2.58 eV for the minority spin, which add in squares. In these sums the two spins have 0.26 and 0.16 states per eV and atom, with root-mean-square velocities of 2.25 and 4.04 × 10⁵ m/s. With one relaxation time, the current's spin polarisation is 33%, in favour of the minority spin.", "The remaining notes are on the crystal's structure and ground state.", "The magnetic order is undecided, since the lowest states are too close to rank with confidence.", "The ground state leaves out spin–orbit coupling, which is strong on Rh, and can change or remove the moments, and with them the order and any gap."]}, "run_times": {"this_property": ["r²SCAN single point with band energies (6 atoms, 1,408 k-points, bands at 125 k-points, spin-polarised): 17 s on 4 vCPUs (AMD EPYC).", "r²SCAN single point with band energies, 2 runs (6 atoms, 1,408 k-points, spin-polarised): 6 s (bands at 315 k-points) and 7 s (bands at 320 k-points) on 16 vCPUs (AMD EPYC).", "BoltzTraP2, band interpolation and Boltzmann transport, 2 runs (6 atoms, 7 bands): 3 s (125 irreducible k-points) and 3 s (315 irreducible k-points) on 4 vCPUs (AMD EPYC).", "Together these used 5.0 vCPU-minutes."]}}